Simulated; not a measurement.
{"formula": "Y6TeO12", "space_group": "R-3", "property": "Bader charges", "method": {"name": "r²SCAN, with Bader's analysis of the density", "program": "our DFT code", "known_error": "In our tests on over 100 crystals, our DFT code's and VASP's mean charges of an element differed by 0.01 e in the median, and by about 0.3 e at most, in perchlorates, where our DFT code's match a calculation with all the electrons."}, "notes": ["Sites are numbered by element in the order of the structure's list, and are given only where an element's atoms differ by 0.05 e or more.", "A Bader charge is not an oxidation state: in a salt it's usually smaller, and in an alloy it also counts how the atoms share the space.", "Our own script averages the atoms' charges, and gives any maximum of the density on a bond between two like atoms of a non-metal or metalloid to those atoms.", "The values leave out spin–orbit coupling.", "The remaining notes are on the crystal's structure and ground state.", "The gap in r²SCAN is typically 20 to 30% too narrow, by our tests."], "values": {"mean_charges_e": {"Y": 2.24, "Te": 3.4, "O": -1.4}, "charges_of_unlike_sites_e": {"O1": -1.45, "O2": -1.36}, "mean_basin_volumes_Å3": {"Y": 12.5, "Te": 8.8, "O": 14.5}}, "structure": {"cell": {"a": 9.784, "c": 9.334}, "sites": [["Y", "18f", 0.0415, 0.2532, 0.6441], ["Te", "3a", 0, 0, 0], ["O", "18f", 0.0318, 0.2241, 0.4011], ["O", "18f", 0.0408, 0.1849, 0.8888]], "relaxed_in": "r²SCAN", "starting_structure": "a calculated one from the Materials Project"}, "ground_state": {"method": "r²SCAN", "program": "our DFT code", "energy_above_hull_meV_per_atom": 0, "magnetic_order": "none"}, "run_times": {"this_property": ["Our DFT code, r²SCAN single point with Bader charges (19 atoms, 160 k-points): 12 s on 4 vCPUs (AMD EPYC)."]}}